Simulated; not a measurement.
{"formula": "FrNiFeF6", "space_group": "Imma", "property": "orbital make-up of the electronic states", "method": {"name": "r²SCAN+U (U = 2.4 eV on Ni and 2.5 eV on Fe), with Löwdin's projections of the states", "program": "our DFT code", "known_error": "In our tests on eleven compounds of Cr to Ni, VASP's U, which acts on other orbitals than our DFT code's, gave the d states 1 to 9 points more of the valence edge, in one made the lowest empty state another band's, and moved the d states' centre up by up to 0.4 eV and the anion's p down by up to 0.6 in the five where those were compared, while another choice of orbitals often changes a share by 10 to 60% of itself."}, "notes": ["Our DFT code projects the states on free atoms' orbitals, made orthogonal by Löwdin's method, and our own script averages over energy, so counts and shares are approximate.", "A shell's centre is the mean energy of the middle 80% of its filled states, over all its element's atoms, and its marks are the means around their 10% and 90% points. Its count includes its share of the bonds, so a formally empty shell has one too.", "What a shell has below the lowest energy that is counted, as in the 2s bands of N, O and F, is left out, so its count can be short.", "Energies are from the valence-band top, and states are counted down to −12 eV. A shell may have gaps between its marks, so its centre is a mean and needn't be a level. Weight in a distant band can pull a mark far out, and the centre too.", "The U lowers the filled states of the shell that it acts on and raises the empty ones, so these figures depend on its size.", "The shares of the highest filled and the lowest empty state are means over any states that are degenerate with them. Those within 0.3 eV can differ, since a flatter band nearby can outweigh that state.", "The rest of the states lies in shells that aren't named, such as most elements' outer s, or in no orbital, as between the atoms. Most metals' empty p shells aren't projected on, so their neighbours' counts and shares take in part of that weight.", "The values leave out spin–orbit coupling.", "The remaining notes are on the crystal's structure and ground state.", "Nearly all the compounds of Fr from which the hull is built are copies of like elements' compounds, so a missing competing phase is likelier than usual.", "A non-collinear magnetic order, of which none was calculated, may be lower.", "In our tests on five chlorides and bromides, the gap in r²SCAN with a U was up to 1.5 eV too narrow. We have tested no fluoride, whose gap may be several eV too narrow.", "r²SCAN+U can choose the wrong magnetic order, or give one to a crystal that really has none."], "structure": {"cell": {"a": 7.321, "b": 7.411, "c": 10.414}, "sites": [["Fr", "4e", 0, 0.25, 0.618], ["Ni", "4c", 0.25, 0.25, 0.25], ["Fe", "4a", 0, 0, 0], ["F", "4e", 0, 0.25, 0.3208], ["F", "4e", 0, 0.25, 0.9343], ["F", "16j", 0.1878, 0.0552, 0.1224]], "relaxed_in": "r²SCAN+U (U = 2.4 eV on Ni and 2.5 eV on Fe)", "starting_structure": "a guess, made by putting other elements into another crystal's structure, with its cell estimated from like compounds, by learned potentials and a fit to DFT's volumes"}, "values": {"filled_shells": {"Ni 3d": {"electrons_per_atom": 8.1, "centre_eV": -1.76, "lower_mark_eV": -4.8, "upper_mark_eV": -0.4}, "Fe 3d": {"electrons_per_atom": 5.5, "centre_eV": -6.28, "lower_mark_eV": -7.6, "upper_mark_eV": -2.4}, "F 2p": {"electrons_per_atom": 5.7, "centre_eV": -3.42, "lower_mark_eV": -5.6, "upper_mark_eV": -1.6}}, "shares_within_0.3_eV_of_the_valence_band_top_percent": {"Ni 3d": 58, "F 2p": 39, "Fe 3d": 1, "the rest": 2}, "shares_within_0.3_eV_of_the_conduction_band_bottom_percent": {"Fe 3d": 92, "F 2p": 7, "the rest": 1}, "shares_of_the_highest_filled_state_percent": {"F 2p": 53, "Ni 3d": 44, "the rest": 3}, "shares_of_the_lowest_empty_state_percent": {"Fe 3d": 94, "F 2p": 6}, "other_spins_edge_below_the_valence_band_top_eV": 0.08, "other_spins_edge_above_the_conduction_band_bottom_eV": 2.46, "top_and_bottom_have_opposite_spins": false}, "ground_state": {"method": "r²SCAN+U", "program": "our DFT code", "energy_above_hull_meV_per_atom": 0, "magnetic_order": "ferrimagnetic"}, "run_times": {"this_property": ["Our DFT code, r²SCAN+U single point with density of states (18 atoms, 5×5×5 k-mesh, 10×10×10 k-mesh for the density of states, spin-polarised): 2.7 min on 16 vCPUs (Intel Xeon)."]}}